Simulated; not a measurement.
{"guest": "Ge", "face": "Ru(10-10)", "about": "Ge in place of Ru, from the face inwards. That bears on whether it gathers at the face of a growing film of Ru, or is buried in it.", "method": "Plane-wave PAW DFT in VASP 6.6.1, with its usual datasets at 450 eV. rev-vdW-DF2 made the structures, from the proposals of the learned potential PET-MAD. RPBE, BEEF-vdW and r²SCAN+rVV10 are single points on those, with all lengths scaled to each one's own lattice. The face is an ideal one, in a small cell with no other defect, and energies are electronic unless they say otherwise. The slab is Ru60, 10.0 Å thick with its lowest 18 atoms held, in a cell of 0.69 nm² by 23.7 Å. Its k-mesh is 3×3 for structures and 4×4 shifted for energies, which are extrapolated from a Gaussian smearing of 0.2 eV, and have a dipole correction. The slab's runs have no spin, and each state was tested for a magnet from one start in rev-vdW-DF2. Against rev-vdW-DF2's, lengths are +0.9% in RPBE, +0.8% in BEEF-vdW, -0.3% in r²SCAN+rVV10. The guest is counted from solid Ge, and the atom that it replaces from solid Ru.", "search": "One Ru atom was replaced in each of 4 of its planes. At each site, PET-MAD relaxed 32 starts up to 1.5 Å off the site, and DFT the lowest one or two that stayed within 2.4 Å of it and left the other atoms on theirs. Any structure in which whole planes of the film had slid was set aside, even if lower, since these values are for the unfaulted film. The guest may be lower between the atoms, on top of the face, or where a neighbour has filled the site, none of which is sought here, and nor is any barrier.", "known_errors": ["Our check against measurements, mostly quoted ones, had only lone atoms in pure metals, with no halogen and only two on a lattice site. It added the interstitials' zero-point energies. For the deepest H's energy against the enthalpy of solution in the bulk, in 14 cases (H), rev-vdW-DF2 was off by a mean 0.11 eV (24% of their mean size), and by 21% in the changes between them, which met our mark. The first figure is 42% in RPBE, 52% in BEEF-vdW and 23% in r²SCAN+rVV10. For the face's state against the deepest, beside the enthalpy of segregation, in 15 cases (C, S, Si and H), rev-vdW-DF2 was off by a mean 0.29 eV (23% of their mean size), and by 56% in the changes between them, which missed our mark. The first figure is 25% in RPBE, 25% in BEEF-vdW and 30% in r²SCAN+rVV10. Those on a lattice site were off by 0.70 eV (50%) and 0.75 eV (79%), against measurements that we had marked beforehand as weak.", "In random samples, the differences between a case's states and tops moved by a mean 0.01 eV (1% of their mean size) and at most 0.10 eV, in 174 cases, with two more k-points each way in rev-vdW-DF2. Lone atoms' formation energies then moved by a mean 0.01 eV (1% of their mean size) and at most 0.14 eV, in 171 cases. The Bader charges' grid wasn't tested.", "Our DFT code, a second code with its own datasets, differed on the energies between states and tops by a mean 0.02 eV (1% of their mean size) and at most 0.14 eV, in 122 cases, and in r²SCAN+rVV10 by a mean 0.02 eV (1% of their mean size) and at most 0.15 eV, in 122 cases. It didn't repeat the formation energies.", "On lattice sites, a larger slab moved those differences in rev-vdW-DF2 by a mean 0.11 eV (13% of their mean size) and at most 0.53 eV, in 18 cases, and the formation energies by a mean 0.09 eV (5% of their mean size) and at most 0.59 eV, in 20 cases.", "Between the atoms, a larger slab moved those differences in rev-vdW-DF2 by a mean 0.08 eV (4% of their mean size) and at most 0.37 eV, in 9 cases, and the formation energies by a mean 0.05 eV (4% of their mean size) and at most 0.20 eV, in 9 cases.", "With three times the starts, on the same potential, 1 of 119 states and 1 of 15 tops were new or over 0.05 eV lower."], "sites": [{"site_under_the_outermost_atoms_Å": 0.0, "the_guest_lies": "in the site", "formation_energy_eV": {"rev-vdW-DF2": -1.78, "RPBE": -1.63, "BEEF-vdW": -1.69, "r²SCAN+rVV10": -1.89, "range": "0.26 eV, 15% of their mean size", "signs": "agree"}, "energy_over_that_at_4.6_Å_eV": {"rev-vdW-DF2": -2.11, "RPBE": -1.93, "BEEF-vdW": -1.95, "r²SCAN+rVV10": -2.14, "range": "0.21 eV, 10% of their mean size", "signs": "agree"}, "in_rev-vdW-DF2": {"move_off_the_site_Å": 0.07, "height_over_the_clean_face's_outermost_atoms_Å": 0.07, "nearest_neighbours_Å": {"Ru": [2.63, 2.63, 2.63, 2.63, 2.71, 2.71, 2.78, 2.78]}, "bader_charge_e": 0.09, "largest_move_of_a_film_atom_Å": 0.08, "it_and_its_neighbours_Å": "Ge 0.00 0.00 0.07; Ru -1.34 2.13 -0.68; Ru 1.34 2.13 -0.68; Ru -1.34 -2.13 -0.68; Ru 1.34 -2.13 -0.68; Ru -1.35 0.00 -2.28; Ru 1.35 0.00 -2.28; Ru -2.78 0.00 0.03; Ru 2.78 0.00 0.03"}}, {"site_under_the_outermost_atoms_Å": 0.7, "the_guest_lies": "beside or over the vacancy, rather than in it", "formation_energy_eV": {"rev-vdW-DF2": -1.26, "RPBE": -1.19, "BEEF-vdW": -1.18, "r²SCAN+rVV10": -1.35, "range": "0.17 eV, 14% of their mean size", "signs": "agree"}, "energy_over_that_at_4.6_Å_eV": {"rev-vdW-DF2": -1.59, "RPBE": -1.49, "BEEF-vdW": -1.44, "r²SCAN+rVV10": -1.6, "range": "0.16 eV, 10% of their mean size", "signs": "agree"}, "in_rev-vdW-DF2": {"move_off_the_site_Å": 0.84, "height_over_the_clean_face's_outermost_atoms_Å": 0.15, "nearest_neighbours_Å": {"Ru": [2.56, 2.56, 2.56, 2.56, 2.84, 2.85]}, "bader_charge_e": 0.15, "largest_move_of_a_film_atom_Å": 0.03, "it_and_its_neighbours_Å": "Ge 0.00 0.00 0.15; Ru 1.37 -2.16 -0.02; Ru 1.37 2.16 -0.02; Ru -1.37 -2.16 -0.02; Ru -1.37 2.16 -0.02; Ru 2.72 0.00 -0.69; Ru -2.72 0.00 -0.69"}}, {"site_under_the_outermost_atoms_Å": 3.0, "the_guest_lies": "in the site", "formation_energy_eV": {"rev-vdW-DF2": 0.5, "RPBE": 0.46, "BEEF-vdW": 0.4, "r²SCAN+rVV10": 0.41, "range": "0.10 eV, 23% of their mean size", "signs": "agree"}, "energy_over_that_at_4.6_Å_eV": {"rev-vdW-DF2": 0.17, "RPBE": 0.16, "BEEF-vdW": 0.14, "r²SCAN+rVV10": 0.16, "range": "0.03 eV, 19% of their mean size", "signs": "agree"}, "in_rev-vdW-DF2": {"move_off_the_site_Å": 0.05, "height_over_the_clean_face's_outermost_atoms_Å": -3.05, "nearest_neighbours_Å": {"Ru": [2.66, 2.66, 2.67, 2.67, 2.67, 2.67, 2.7, 2.7, 2.75, 2.75, 2.75, 2.75]}, "bader_charge_e": 0.29, "largest_move_of_a_film_atom_Å": 0.04, "it_and_its_neighbours_Å": "Ge 0.00 0.00 -3.05; Ru 0.00 2.16 -4.60; Ru 0.00 -2.16 -4.60; Ru 1.35 -2.15 -2.23; Ru 1.35 2.15 -2.23; Ru -1.35 -2.15 -2.23; Ru -1.35 2.15 -2.23; Ru -1.38 0.00 -5.37; Ru 1.38 0.00 -5.37; Ru 2.74 0.00 -3.00; Ru -1.34 0.00 -0.65; Ru -2.75 0.00 -3.01; Ru 1.34 0.00 -0.65"}}, {"site_under_the_outermost_atoms_Å": 4.6, "the_guest_lies": "in the site", "formation_energy_eV": {"rev-vdW-DF2": 0.33, "RPBE": 0.3, "BEEF-vdW": 0.26, "r²SCAN+rVV10": 0.25, "range": "0.08 eV, 28% of their mean size", "signs": "agree"}, "in_rev-vdW-DF2": {"move_off_the_site_Å": 0.01, "height_over_the_clean_face's_outermost_atoms_Å": -4.61, "nearest_neighbours_Å": {"Ru": [2.66, 2.66, 2.66, 2.66, 2.7, 2.7, 2.73, 2.73, 2.75, 2.75, 2.75, 2.75]}, "bader_charge_e": 0.23, "largest_move_of_a_film_atom_Å": 0.04, "it_and_its_neighbours_Å": "Ge 0.00 0.00 -4.61; Ru 1.36 2.16 -5.36; Ru -1.36 2.16 -5.36; Ru 1.36 -2.16 -5.36; Ru -1.36 -2.16 -5.36; Ru 0.00 -2.16 -2.99; Ru 0.00 2.16 -2.99; Ru -1.35 0.00 -6.98; Ru 1.35 0.00 -6.98; Ru 2.75 0.00 -4.59; Ru -2.75 0.00 -4.59; Ru 1.37 0.00 -2.22; Ru -1.37 0.00 -2.22"}}], "run_times": ["rev-vdW-DF2 single points on a crystal at several volumes in VASP, 2 runs (2 atoms): 370 to 756 s each on 16 vCPUs (AMD EPYC).", "RPBE single points on a crystal at several volumes in VASP, 2 runs (2 atoms): 40 to 45 s each on 16 vCPUs (AMD EPYC).", "BEEF-vdW single points on a crystal at several volumes in VASP, 2 runs (2 atoms): 384 to 414 s each on 16 vCPUs (AMD EPYC).", "r²SCAN+rVV10 single points on a crystal at several volumes in VASP, 2 runs (2 atoms): 132 to 207 s each on 16 vCPUs (AMD EPYC).", "a search with the learned potential PET-MAD, 5 runs (60 atoms): 40 to 61 s each on 16 vCPUs (AMD EPYC).", "rev-vdW-DF2 relaxation of a slab in VASP, with the learned potential PET-MAD choosing the steps, 6 runs (60 atoms): 1,346 to 2,010 s each on 16 vCPUs (AMD EPYC, Intel Xeon).", "rev-vdW-DF2 single point on a slab in VASP, with Bader's charges by critic2, 5 runs (60 atoms): 710 to 1,452 s each on 16 vCPUs (AMD EPYC).", "RPBE, BEEF-vdW and r²SCAN+rVV10 single points on a slab in VASP, 5 runs (60 atoms): 2,475 to 5,002 s each on 16 vCPUs (AMD EPYC, Intel Xeon).", "rev-vdW-DF2 test for spin in VASP, 5 runs (60 atoms): 1,815 to 19,632 s each on 16 vCPUs (AMD EPYC, Intel Xeon)."]}